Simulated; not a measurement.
{"formula": "MgAl2O4", "space_group": "Fd-3m", "property": "a dopant's or impurity's charge states, levels and formation energy", "of": {"defect": "K on Al's site"}, "series": ["Guests on Al's site in MgAl2O4 (Fd-3m)", "K on Al's site in different crystals"], "results": {"r²SCAN": {"method": {"name": "r²SCAN supercell at one k-point, searched from several starting structures in PBEsol, corrected for its size, and set against HSE06's band edges, with the energies of the states that are stable or nearly so from a larger supercell of 182 atoms", "program": "VASP 6.6.1 for the supercells and the alignment of the band edges, and our DFT code for the host's permittivities, gap in HSE06 and competing phases, with our own scripts for the search, the relaxations and the size correction", "known_error": "As it's run here, against 16 measured levels of s and p elements on a site (12 in Si or Ge), this method was 0.09 eV off on average, or 7% of the gap (34% at worst), where guessing mid-gap is 31% off. That passed our mark. It gave no value for 2 more. The tests of the method as it's run here weren't blind: the calculation, and our rules for which values count, were refined after results on those cases had been seen, though nothing was fitted to them. Localised holes have come out as much as 0.8 eV too deep, which for Zn in Ga₂O₃ was 108% of the measured depth. Formation energies were checked only for 8 interstitial 3d metals in Si, and were 0.43 eV (16%) from measured ones on average, and mostly too low.", "formation_energies": "They are VASP's, all lowered by 0.03 eV, which is our DFT code's difference from it on single points at a charge of −2, each with its own elements. That is because VASP's PAW files here are lighter."}, "values": {"host_band_gap_in_HSE06_eV": 7.18, "stable_charges": [0, -1, -2], "further_charges_may_be_stable": true, "transition_levels": [{"charges": "0/-1", "above_valence_band_eV": null, "below_conduction_band_eV": null}, {"charges": "-1/-2", "rests_on": "the carrier's orbital in the distorted cell without it, which avoids self-interaction", "above_valence_band_eV": 2.78, "below_conduction_band_eV": 4.4, "kind": "hole localised at the defect"}], "formation_energy_with_fermi_level_at_valence_band_top_eV": {"0": null, "-1": 8.25, "-2": 11.04}, "formation_energy_with_fermi_level_in_mid_gap_eV": 3.85, "growth_for_these_energies": {"favours_the_defect": "most", "chemical_potentials_from_elements_at_0_K_eV": {"K": -2.28, "Al": -6.77}, "in_equilibrium_with": ["O₂ gas at 1000 K and 1 bar", "solid KAlO₂ from the Materials Project", "solid MgO from the Materials Project"]}, "unpaired_electrons": {"-1": 1, "-2": 0}, "capture_of_a_carrier": {"charge_before": -1, "captures": "electron", "zero_phonon_line_eV": 4.4, "relaxation_energy_eV": 1.3, "mean_phonon_energy_meV": 72, "huang_rhys_factor": 18.1, "classical_barrier_to_nonradiative_capture_eV": 1.85, "emission_peak_if_radiative_eV": 3.1, "emission_width_at_300_K_eV": 0.77}}, "bader_charges": {"method": "Bader's partition of r²SCAN's density in our DFT code, on VASP's structures and spins, in units of e. They are usually much smaller than formal charges.", "by_the_cell's_charge": {"−2": {"guest": 0.73, "atom_that_it_replaces": 2.59, "nearest_neighbours": [{"element": "O", "count": 6, "mean_charge": -1.7, "in_the_perfect_crystal": -1.73}]}}}, "second_code": {"method": "Our DFT code repeated the stable states in r²SCAN as single points on VASP's structures and spins, with its own PAW files and its own energies of the elements. It then searched each for a lower electronic state, with the spin free and the atoms held. The structures, the band edges, any change in a larger supercell and any hydrogen-like estimate are taken from the first calculation, so those aren't checked. For a localised carrier only the closed shell at its structure was repeated, since its energy is taken from that.", "levels_above_valence_band": {"(−1/−2)": {"VASP_eV": 2.78, "dft_eV": 2.76, "difference_as_percent_of_the_gap": -0.3}}, "formation_energy_from_the_elements_in_mid_gap": {"VASP_eV": 8.37, "dft_eV": 8.34, "difference_as_percent": -0.3}, "search_by_charge": {"−2": "It found no state more than 0.05 eV lower."}}}, "HSE06": {"method": {"name": "HSE06 supercell at one k-point, with the atoms relaxed from where r²SCAN left them after a search in PBEsol, and also from where the other hybrid did, and corrected for its size, with r²SCAN's changes of energy in a larger supercell of 182 atoms", "program": "Our DFT code, after the semilocal runs in VASP 6.6.1, with our own scripts for the search, the relaxations and the size correction", "known_error": "As it's run here, against 18 measured levels of s and p elements on a site (13 in Si or Ge), this method was 0.08 eV off on average, or 9% of the gap (36% at worst), and mostly too high, where guessing mid-gap is 32% off. That passed our mark. The tests of the method as it's run here weren't blind: the calculation, and our rules for which values count, were refined after results on those cases had been seen, though nothing was fitted to them. It usually binds a localised hole less deeply than the study in r²SCAN does."}, "values": {"host_band_gap_eV": 7.18, "stable_charges": [2, 1, 0, -1, -2], "transition_levels": [{"charges": "+2/+1", "above_valence_band_eV": 0.11, "below_conduction_band_eV": 7.07}, {"charges": "+1/0", "above_valence_band_eV": 0.79, "below_conduction_band_eV": 6.39}, {"charges": "0/-1", "above_valence_band_eV": 1.6, "below_conduction_band_eV": 5.59}, {"charges": "-1/-2", "above_valence_band_eV": 1.85, "below_conduction_band_eV": 5.33}], "capture_of_a_carrier": {"charge_before": -1, "captures": "electron", "zero_phonon_line_eV": 5.33, "relaxation_energy_eV": 1.27, "mean_phonon_energy_meV": 71, "huang_rhys_factor": 17.9, "classical_barrier_to_nonradiative_capture_eV": 3.25, "emission_peak_if_radiative_eV": 4.06, "emission_width_at_300_K_eV": 0.75}}, "second_code": {"method": "For a random sample, VASP repeated this study in HSE06 with its own PAW files, from the same structures of r²SCAN's, which it relaxed. It shares the host's gap, the step from the supercell's k-point to the valence-band top, the permittivity and r²SCAN's changes in a larger supercell. It tried only the spins that r²SCAN had, and made no search for a lower state.", "levels_above_valence_band": {"(+2/+1)": {"dft_eV": 0.11, "VASP_eV": 0.11, "difference_as_percent_of_the_gap": -0.1}, "(+1/0)": {"dft_eV": 0.79, "VASP_eV": 0.82, "difference_as_percent_of_the_gap": 0.4}, "(0/−1)": {"dft_eV": 1.59, "VASP_eV": 1.58, "difference_as_percent_of_the_gap": -0.1}, "(−1/−2)": {"dft_eV": 1.85, "VASP_eV": 1.85, "difference_as_percent_of_the_gap": 0.1}}, "formation_energy_from_the_elements_in_mid_gap": {"dft_eV": 8.37, "VASP_eV": 8.36, "difference_as_percent": -0.2}}}, "DD-RSH-CAM": {"method": {"name": "DD-RSH-CAM supercell at one k-point, with the atoms relaxed from where r²SCAN left them after a search in PBEsol, and also from where the other hybrid did, and corrected for its size, with r²SCAN's changes of energy in a larger supercell of 182 atoms", "program": "Our DFT code, after the semilocal runs in VASP 6.6.1, with our own scripts for the search, the relaxations and the size correction", "known_error": "As it's run here, against 16 measured levels of s and p elements on a site (13 in Si or Ge), this method was 0.10 eV off on average, or 10% of the gap (42% at worst), and mostly too high, where guessing mid-gap is 31% off. That passed our mark. It gave no value for 2 more. The tests of the method as it's run here weren't blind: the calculation, and our rules for which values count, were refined after results on those cases had been seen, though nothing was fitted to them. Localised holes have come out over 1 eV too deep, which for Li in MgO is over 150% of the measured depth."}, "values": {"host_band_gap_eV": 9.23, "stable_charges": [2, 1, 0, -1, -2], "transition_levels": [{"charges": "+2/+1", "above_valence_band_eV": 1.69, "below_conduction_band_eV": 7.55}, {"charges": "+1/0", "above_valence_band_eV": 2.35, "below_conduction_band_eV": 6.88}, {"charges": "0/-1", "above_valence_band_eV": 3.23, "below_conduction_band_eV": 6.0}, {"charges": "-1/-2", "above_valence_band_eV": 3.47, "below_conduction_band_eV": 5.76}], "capture_of_a_carrier": {"charge_before": -1, "captures": "electron", "zero_phonon_line_eV": 5.76, "relaxation_energy_eV": 1.55, "mean_phonon_energy_meV": 71, "huang_rhys_factor": 21.8, "classical_barrier_to_nonradiative_capture_eV": 2.85, "emission_peak_if_radiative_eV": 4.21, "emission_width_at_300_K_eV": 0.83}}, "second_code": {"method": "For a random sample, VASP repeated this study in DD-RSH-CAM with its own PAW files, from the same structures of r²SCAN's, which it relaxed. It shares the host's gap, the step from the supercell's k-point to the valence-band top, the permittivity and r²SCAN's changes in a larger supercell. It tried only the spins that r²SCAN had, and made no search for a lower state.", "levels_above_valence_band": {"(+2/+1)": {"dft_eV": 1.69, "VASP_eV": 1.72, "difference_as_percent_of_the_gap": 0.4}, "(+1/0)": {"dft_eV": 2.35, "VASP_eV": 2.38, "difference_as_percent_of_the_gap": 0.3}, "(0/−1)": {"dft_eV": 3.23, "VASP_eV": 3.24, "difference_as_percent_of_the_gap": 0.1}, "(−1/−2)": {"dft_eV": 3.47, "VASP_eV": 3.44, "difference_as_percent_of_the_gap": -0.3}}}}}, "agreement": "The functionals r²SCAN, HSE06 and DD-RSH-CAM agree that this defect can turn negative (an acceptor level), but not on whether it can also turn positive (a donor level): in r²SCAN it is stable at a charge of 0, −1 and −2; in HSE06 and DD-RSH-CAM at +2, +1, 0, −1 and −2. A level counts here however deep it is, and needn't dope the crystal. In r²SCAN a state at a disputed charge isn't counted, so that difference may not be real. Further charges may be stable in r²SCAN. Of the levels that can be compared, (+2/+1) differs most: HSE06 and DD-RSH-CAM put it 2% and 18% of the way up their gaps, and differ by 16% of the gap. Levels that aren't settled in r²SCAN are left out of this comparison, and may differ more. These results aren't independent: the hybrids start from r²SCAN's structures and spins, or from each other's, and try no other charge, and r²SCAN takes HSE06's band edges.", "formation_energy_from_the_elements_in_mid_gap": {"about": "The guest comes from its element at 0 K, and any atom that it replaces returns to its own, so no compound limits their chemical potentials. The Fermi level is in the middle of HSE06's gap, and each method has its own lowest charge there. The elements have r²SCAN's structures and magnetic orders in each method, but for weak moments and moves worth under 0.05 eV, and any change that r²SCAN found in a larger supercell is added in each. Unless it's noted otherwise, the r²SCAN and rev-vdW-DF2 values are VASP's, shifted by our DFT code's difference from it on single points in r²SCAN. The HSE06 value comes from the same code and supercells as its levels, with no dispersion forces. The rev-vdW-DF2 value comes from single points in VASP on r²SCAN's structures and spins, at each charge within 0.5 eV of the lowest in r²SCAN. HSE06's and rev-vdW-DF2's formation energies haven't been checked against measurements.", "r²SCAN": {"program": "VASP, shifted towards our DFT code", "charge": -2, "energy_eV": 8.34}, "HSE06": {"program": "our DFT code", "charge": -2, "energy_eV": 8.37, "by_charge_with_fermi_level_at_valence_band_top_eV": {"+2": 11.21, "+1": 11.32, "0": 12.11, "−1": 13.71, "−2": 15.56}}, "rev-vdW-DF2": {"program": "VASP, shifted towards our DFT code", "charge": -2, "energy_eV": 8.1}, "agreement": {"on_the_sign": "they agree", "spread_eV": 0.27, "spread_as_percent_of_the_mean_size": 3}}, "explaining_quantities": {"about": "These are for the first supercell, and the charges that came out stable, except those whose energy is only an estimate. Each functional relaxes from the last one's structure, and stops once it's predicted to gain under 8 meV more (16 in r²SCAN, after its first step), so distances may be a few hundredths of an Å off its own minimum, or still the last one's. One k-point can split bonds that should be equal, by as much as 6% for a soft centre in a narrow gap, and so a splitting of that size doesn't show a real distortion. A guest's move off its site may be false too. Orbitals are Kohn–Sham ones at the supercell's one k-point, which misses the band edges, and count from that functional's own valence-band top with no correction for the cell's charge, so they aren't transition levels. The nearest atoms needn't all be bonded.", "host_band_edges_on_r²SCAN's_structure_with_the_mean_potentials_aligned": {"r²SCAN": {"valence_band_top_eV": 0.0, "conduction_band_bottom_eV": 6.2}, "HSE06": {"valence_band_top_eV": -0.86, "conduction_band_bottom_eV": 6.32}}, "host_static_permittivity_in_r²SCAN_principal_values": [8.0, 8.0, 8.0], "r²SCAN": {"moments_and_shares": "within VASP's atomic spheres", "nearest_atoms_of_the_replaced_atom_Å": {"O": [1.92, 1.92, 1.92, 1.92, 1.92, 1.92]}, "by_charge": {"-1": {"nearest_atoms_Å": {"O": [2.25, 2.32, 2.33, 2.34, 2.34, 2.37]}, "guest_off_its_site_Å": 0.12, "largest_move_of_a_host_atom_Å": 0.49, "percent_of_the_trapped_carrier_on_the_guest": 10}, "-2": {"no_atom_moved_in_this_functional": true, "nearest_atoms_Å": {"O": [2.33, 2.33, 2.33, 2.33, 2.36, 2.37]}, "guest_off_its_site_Å": 0.01, "largest_move_of_a_host_atom_Å": 0.48, "the_cell's_moment_μB": 0, "highest_filled_orbital": {"eV": 1.0, "percent_on_the_guest": 5}, "lowest_empty_orbital": {"eV": 7.06, "percent_on_the_guest": 5}}}}, "HSE06": {"moments_and_shares": "Hirshfeld's and Voronoi's, in our DFT code", "nearest_atoms_of_the_replaced_atom_Å": {"O": [1.92, 1.92, 1.92, 1.92, 1.92, 1.92]}, "by_charge": {"+2": {"nearest_atoms_Å": {"O": [2.26, 2.26, 2.33, 2.33, 2.34, 2.34]}, "guest_off_its_site_Å": 0.23, "largest_move_of_a_host_atom_Å": 0.5, "the_cell's_moment_μB": 4, "moment_on_the_guest_μB": 0.15, "highest_filled_orbital": {"eV": -0.08, "percent_on_the_guest": 2}, "lowest_empty_orbital": {"eV": 1.37, "percent_on_the_guest": 4}}, "+1": {"nearest_atoms_Å": {"O": [2.25, 2.28, 2.29, 2.31, 2.32, 2.33]}, "guest_off_its_site_Å": 0.22, "largest_move_of_a_host_atom_Å": 0.49, "the_cell's_moment_μB": 3, "moment_on_the_guest_μB": 0.13, "highest_filled_orbital": {"eV": 0.26, "percent_on_the_guest": 3}, "lowest_empty_orbital": {"eV": 1.76, "percent_on_the_guest": 5}}, "0": {"nearest_atoms_Å": {"O": [2.25, 2.25, 2.33, 2.33, 2.34, 2.34]}, "guest_off_its_site_Å": 0.19, "largest_move_of_a_host_atom_Å": 0.47, "the_cell's_moment_μB": 2, "moment_on_the_guest_μB": 0.09, "highest_filled_orbital": {"eV": 0.51, "percent_on_the_guest": 4}, "lowest_empty_orbital": {"eV": 1.97, "percent_on_the_guest": 6}}, "-1": {"nearest_atoms_Å": {"O": [2.26, 2.32, 2.32, 2.34, 2.34, 2.36]}, "guest_off_its_site_Å": 0.12, "largest_move_of_a_host_atom_Å": 0.49, "the_cell's_moment_μB": 1, "moment_on_the_guest_μB": 0.05, "highest_filled_orbital": {"eV": 0.73, "percent_on_the_guest": 4}, "lowest_empty_orbital": {"eV": 2.02, "percent_on_the_guest": 5}}, "-2": {"nearest_atoms_Å": {"O": [2.33, 2.33, 2.33, 2.34, 2.37, 2.37]}, "guest_off_its_site_Å": 0.01, "largest_move_of_a_host_atom_Å": 0.48, "the_cell's_moment_μB": 0, "highest_filled_orbital": {"eV": 0.95, "percent_on_the_guest": 4}, "lowest_empty_orbital": {"eV": 8.07, "percent_on_the_guest": 2}}}}, "DD-RSH-CAM": {"moments_and_shares": "Hirshfeld's and Voronoi's, in our DFT code", "nearest_atoms_of_the_replaced_atom_Å": {"O": [1.91, 1.91, 1.91, 1.91, 1.91, 1.91]}, "by_charge": {"+2": {"nearest_atoms_Å": {"O": [2.26, 2.26, 2.32, 2.32, 2.33, 2.33]}, "guest_off_its_site_Å": 0.19, "largest_move_of_a_host_atom_Å": 0.47, "the_cell's_moment_μB": 4, "moment_on_the_guest_μB": 0.16, "highest_filled_orbital": {"eV": -0.15, "percent_on_the_guest": 2}, "lowest_empty_orbital": {"eV": 4.44, "percent_on_the_guest": 6}}, "+1": {"nearest_atoms_Å": {"O": [2.25, 2.28, 2.29, 2.32, 2.33, 2.34]}, "guest_off_its_site_Å": 0.19, "largest_move_of_a_host_atom_Å": 0.47, "the_cell's_moment_μB": 3, "moment_on_the_guest_μB": 0.13, "highest_filled_orbital": {"eV": 0.2, "percent_on_the_guest": 3}, "lowest_empty_orbital": {"eV": 4.97, "percent_on_the_guest": 6}}, "0": {"nearest_atoms_Å": {"O": [2.26, 2.26, 2.34, 2.34, 2.35, 2.35]}, "guest_off_its_site_Å": 0.17, "largest_move_of_a_host_atom_Å": 0.46, "the_cell's_moment_μB": 2, "moment_on_the_guest_μB": 0.09, "highest_filled_orbital": {"eV": 0.45, "percent_on_the_guest": 4}, "lowest_empty_orbital": {"eV": 5.35, "percent_on_the_guest": 6}}, "-1": {"nearest_atoms_Å": {"O": [2.27, 2.32, 2.33, 2.34, 2.34, 2.36]}, "guest_off_its_site_Å": 0.1, "largest_move_of_a_host_atom_Å": 0.48, "the_cell's_moment_μB": 1, "moment_on_the_guest_μB": 0.04, "highest_filled_orbital": {"eV": 0.7, "percent_on_the_guest": 4}, "lowest_empty_orbital": {"eV": 5.34, "percent_on_the_guest": 6}}, "-2": {"nearest_atoms_Å": {"O": [2.34, 2.34, 2.34, 2.34, 2.37, 2.37]}, "guest_off_its_site_Å": 0.0, "largest_move_of_a_host_atom_Å": 0.48, "the_cell's_moment_μB": 0, "highest_filled_orbital": {"eV": 0.9, "percent_on_the_guest": 4}, "lowest_empty_orbital": {"eV": 10.19, "percent_on_the_guest": 2}}}}}, "structure": {"host": {"relaxed_in": "r²SCAN", "relaxed_by": "our DFT code", "origin_choice": 2, "cell": {"a": 8.085}, "sites": [["Mg", "8a", 0.125, 0.125, 0.125], ["Al", "16d", 0.5, 0.5, 0.5], ["O", "32e", 0.2636, 0.2636, 0.2636]], "starting_structure": "a measured one from the Crystallography Open Database"}, "defect_in_r²SCAN": {"supercell_vectors_Å": [[-8.085, -4.042, 4.042], [-4.042, 4.042, 8.085], [-4.042, 8.085, -4.042]], "the_16_nearest_atoms_from_the_guest_by_charge_Å": {"-1": [["O", 2.21, 0.29, 0.28], ["O", -0.36, -0.22, -2.28], ["O", -2.31, -0.2, -0.19], ["O", 0.14, 0.3, 2.31], ["O", -0.36, -2.31, -0.22], ["O", 0.14, 2.34, 0.29], ["Al", -0.2, -2.06, -2.07], ["Al", 1.94, 0.14, 2.22], ["Al", -2.17, -0.04, -2.03], ["Al", 1.95, 2.24, 0.12], ["Al", -2.19, -2.04, -0.02], ["Al", -0.06, 2.13, 2.13], ["Mg", 0.87, 1.05, -3.0], ["Mg", 0.88, -3.02, 1.05], ["Mg", 2.98, -1.04, -1.02], ["Mg", -1.08, -0.96, 3.06]], "-2": [["O", 0.26, 0.27, 2.3], ["O", -2.3, -0.25, -0.26], ["O", 2.3, 0.27, 0.25], ["O", -0.26, -0.25, -2.3], ["O", -0.26, -2.33, -0.26], ["O", 0.26, 2.34, 0.25], ["Al", 2.08, 0.1, 2.07], ["Al", -2.08, -0.08, -2.08], ["Al", -2.1, -2.08, -0.08], ["Al", 0.08, 2.09, 2.09], ["Al", -0.08, -2.08, -2.1], ["Al", 2.09, 2.09, 0.07], ["Mg", -0.98, -1.0, 3.01], ["Mg", 3.02, -1.0, -0.99], ["Mg", -3.02, 1.01, 0.97], ["Mg", 0.98, 1.01, -3.02]]}}}, "notes": {"on all the methods": ["Charges from +2 to −2 were calculated, in a supercell of 84 atoms whose images lie 9.9 Å apart. There, at one mean-value k-point, away from Γ, VASP relaxed 52 defect structures with PBEsol, and then, with r²SCAN, the best at each charge that the defect held. A relaxation stops, often at its first step in the second functional, once it is predicted to gain under 4 meV more in the first or 8 meV in the second (16 after its first step), and that gain is counted. One that runs out of steps may have up to 50 meV left. The size correction (after Kumagai and Oba) uses a static permittivity of 8.0. Of the structures in PBEsol, 28 began from random distortions, at charges of +2, +1, 0, −1 and −2, and eleven of these came to no usable end. Where PBEsol left other forms near the best there, the lowest few were relaxed in r²SCAN too. That stage found no clearly lower state that is counted.", "Only the nearest neighbours are listed, so longer bonds may be left out.", "Every value leaves out spin–orbit coupling, which in r²SCAN hardly changes the host's gap.", "The host was relaxed with its symmetry kept. On a coarser k-mesh that both codes took, VASP's gap with the supercell's PAW files differs from our DFT code's in HSE06 by −0.018 eV (−0.3%), and in DD-RSH-CAM by −0.079 eV (−0.9%). The conduction-band bottom is set by our DFT code's gap, so depths below it from VASP's cells would change by as much against VASP's own.", "DD-RSH-CAM's share of exact exchange comes from the electronic permittivity in r²SCAN, and wasn't made self-consistent. Fitted to the screening in the random-phase approximation on r²SCAN's bands, its inverse range is 1.50 Å⁻¹.", "The search can still miss a lower structure. In 91 settled defects of a random sample, twelve further random starting structures at each charge that they held lowered the least energy at some Fermi level by over 0.1 eV in 11, in r²SCAN's first supercell. The median of those falls was 0.4 eV (17% of the gap), and the largest 1.9 eV. Counting unstable charges too, 27 of 424 states fell by over 0.1 eV. This record's values include no such further random structures.", "To scale any error here, 0.1 eV is 1.4% of this crystal's gap in HSE06. The tests and other runs of ours that the methods' notes cite mostly used earlier builds of the programs."], "on r²SCAN": ["Aligned by the mean electrostatic potential, HSE06's valence-band top lies 0.86 eV below r²SCAN's, and its conduction-band bottom 0.11 eV above r²SCAN's, whose gap is 6.20 eV with the supercell's settings. Unless it is said below, a deep level stays put while those edges move, so its depth changes by that edge's shift.", "With r²SCAN, VASP also relaxed the states that are stable or nearly so in a larger supercell, of 182 atoms whose images lie 12.8 Å apart, and corrected them likewise. That changed their energies by −0.15 eV at −1 with the hole trapped, −0.19 eV at −1 with the hole trapped in another way and −0.27 eV at −2. The results include those changes, while the structures are the first cell's. Any other charge takes the change of the nearest one that was repeated without a trapped carrier. Counting from the valence-band top, the first cell alone gave (0/−1) not settled; (−1/−2) at 2.90 eV. A still larger cell might move (−1/−2) and the formation energy by up to as much again, either way.", "The level (0/−1) isn't given: a further hole may well be held like the one before it, but this method can't show how deeply. At the level (−1/−2) the hole is localised on a single O (one with 2 Al, 1 K and 1 Mg neighbours). Its energy is taken from the orbital that it empties, in the distorted cell with that orbital filled, since r²SCAN would spread it out, and moves with the valence-band top from r²SCAN to HSE06. It isn't known whether the defect can turn positive.", "At a charge of −2, it has 6 O at 2.33 to 2.37 Å, where Al had 6 O at 1.92 Å. At a charge of −1 the defect has the localised hole. 72% of its orbital is on one O, with 10% on one K nearby. The O's 2 bonds to Al, of 1.85 Å, lengthen by 0.12 Å, its bond to Mg, of 1.91 Å, lengthens by 0.11 Å, and its bond to K, of 2.33 Å, shortens by 0.08 Å.", "At a charge of −1 the defect can capture an electron from the conduction-band bottom, which frees 4.40 eV. The atoms then move, by 1.7 amu^½ Å in mass-weighted distance, and give 1.30 eV to phonons, so the emission peaks at 3.10 eV. That relaxation includes its change of +0.05 eV from the first supercell to the larger one in r²SCAN, since that cell changed the two charges' energies unequally. Of the first supercell's 1.25 eV, 0.43 eV is the correction for the cell's size, mostly for the ions' polarisation beyond it. The motion and its forces are only those within the cell. By the forces that set off that motion, the phonons' mean energy is 72 meV, and so the Huang–Rhys factor is 18. That makes the band 0.72 eV wide at half its height in the cold, and 0.77 eV at 300 K. The two states' parabolas cross 1.9 eV up, which is the classical barrier to capture without light. Any error in HSE06's gap passes into these energies. Stiff modes rule the phonons' mean energy, so the Huang–Rhys factor is a lower bound. In our tests of an earlier version of this method in GaN, emission peaks were 0.15 to 0.9 eV too low, or 4 to 26% of its gap.", "These further numbers aren't settled. States at a charge of +1 and 0 aren't counted, since this method can't put a further, loosely held hole on the same footing as the trapped first one. If they are counted, then by r²SCAN's own states, at +2, +1, 0, −1 and −2, without the trapped one, (+1/0) lies 1.08 eV above the valence-band top, and (0/−1) lies 1.71 eV above the valence-band top.", "By this method a hole also traps itself in the perfect crystal, by 0.67 eV, so no more than the rest of its depth binds it to the defect.", "These numbers aren't settled, and are only for information. With the Fermi level at the valence-band top, the formation energy came out at 8.00 eV or less at a charge of 0. A bound isn't a run's energy, but that of the next charge with a weakly bound carrier added.", "O₂ is taken as no richer than at 1000 K and 1 bar, and all else is at 0 K. With the Fermi level less than 1.66 eV below the conduction-band bottom its energy is below zero, so it would form until it had pushed the Fermi level back.", "The supercell's shape and volume were held, and the strain around this K reaches its images, so the formation energies may be too high or too low.", "HSE06 often makes so wide a gap too narrow, by a few tenths of an eV or, in the widest, by over 2 eV, so levels may lie further from one edge or both than is given, and one just inside the true gap may be missed. The edges' error also passes into the formation energies of charged states, and of those with a shallow or localised carrier.", "The chemical potentials rest on energies at 0 K in r²SCAN, by our DFT code, of the elements, the host and any competing phases, each relaxed within its symmetry and searched for lower magnetic states in small cells. Those phases were picked from lists of known and predicted crystals by earlier calculations and learned potentials' estimates, so one may have been missed. Unmeasured cells that seem to be only the host with a little of the guest weren't counted."], "on HSE06": ["Our DFT code then relaxed the perfect cell and nine of the defect's structures in HSE06, on the same lattice. The perfect cell's atoms hardly moved. The valence-band top and the gap of 7.18 eV are HSE06's by our DFT code for the crystal's own cell, whose atoms were relaxed likewise, but on a k-mesh and with its symmetry kept. That hardly changed the gap.", "At each structure's end our DFT code searched for a lower electronic state, with the net spin free. The atoms were held in that search, so it can miss a state that is lower only once they have moved. For the states that count it found none more than 0.03 eV lower.", "At a charge of +2 the defect was also relaxed from the structure and spin that it has in DD-RSH-CAM, which gave the state that counts, whose gain on relaxing is from there. At a charge of +1 the defect was also relaxed from the structure and spin that it has in DD-RSH-CAM, which gave the state that counts, whose gain on relaxing is from there. At a charge of 0 the defect was also relaxed from the structure and spin that it has in DD-RSH-CAM, which gave the state that counts, whose gain on relaxing is from there.", "With r²SCAN, VASP also relaxed the states that are stable or nearly so in a larger supercell, of 182 atoms whose images lie 12.8 Å apart, and corrected them likewise. That changed their energies by −0.15 eV at −1 and −0.27 eV at −2. HSE06 wasn't run in that cell, and its energies at those charges are given the same changes. A still larger cell might move a level by up to as much again, either way. Any other charge takes the change of the nearest one that was repeated without a trapped carrier. Where its own hole is spread and not trapped, that state takes the change of the one without it.", "As the Fermi level rises through the gap, the defect's charge goes from +2 to +1, then 0, then −1, then −2. (+2/+1) lies 0.11 eV above the valence-band top and 7.07 eV below the conduction-band bottom. (+1/0) lies 0.79 eV above the valence-band top and 6.39 eV below the conduction-band bottom. (0/−1) lies 1.60 eV above the valence-band top and 5.59 eV below the conduction-band bottom. (−1/−2) lies 1.85 eV above the valence-band top and 5.33 eV below the conduction-band bottom.", "Counting from the valence-band top, the study from r²SCAN's energies, in the same gap, has (0/−1) not settled; (−1/−2) at 2.78 eV. That study's energy at a charge of −1 isn't plain r²SCAN's, whose self-interaction tends to spread a carrier. The trapped hole's energy is taken from its orbital, as calculated in the same structure without that carrier.", "At a charge of −2, it has 6 O at 2.33 to 2.37 Å, where Al had 6 O at 1.92 Å. At a charge of −1, with one unpaired electron and 70% of the atoms' spin on one O, it has 6 O at 2.26 to 2.36 Å, where Al had 6 O at 1.92 Å. At a charge of 0, with two unpaired electrons and 73% of the atoms' spin on two O, it has 6 O at 2.25 to 2.34 Å, where Al had 6 O at 1.92 Å. At a charge of +1, with three unpaired electrons and 72% of the atoms' spin on three O, it has 6 O at 2.25 to 2.33 Å, where Al had 6 O at 1.92 Å. At a charge of +2, with four unpaired electrons and 72% of the atoms' spin on four O, it has 6 O at 2.26 to 2.34 Å, where Al had 6 O at 1.92 Å.", "The defect's own relaxation in HSE06 gained 0.12 eV at +2, 0.09 eV at +1, 0.06 eV at 0, 0.00 eV at −1 and 0.01 eV at −2. With self-interaction taken out, the study in r²SCAN traps a hole 2.78 eV from the valence-band top, at a charge of −1. Methods can differ by half an eV or more on such a carrier, even on one structure.", "At a charge of −1 the defect can capture an electron from the conduction-band bottom, which frees 5.33 eV. The atoms then move, by 1.7 amu^½ Å in mass-weighted distance, and give 1.27 eV to phonons, so the emission peaks at 4.06 eV. That relaxation includes its change of +0.05 eV from the first supercell to the larger one in r²SCAN, since that cell changed the two charges' energies unequally. Of the first supercell's 1.22 eV, 0.41 eV is the correction for the cell's size, mostly for the ions' polarisation beyond it. The motion and its forces are only those within the cell. By the forces that set off that motion, the phonons' mean energy is 71 meV, and so the Huang–Rhys factor is 18. That makes the band 0.71 eV wide at half its height in the cold, and 0.75 eV at 300 K. The two states' parabolas cross 3.3 eV up, which is the classical barrier to capture without light. Any error in HSE06's gap passes into these energies. Stiff modes rule the phonons' mean energy, so the Huang–Rhys factor is a lower bound. This hybrid's light, as it's calculated here, wasn't checked against measurement.", "That near the valence-band top, and at so high a charge, (+2/+1) may not lie in the gap at all, given the error of the correction for the cell's size.", "These further numbers aren't settled. Another state at a charge of 0 isn't counted, since a carrier is held only weakly or loosely, and a distortion that wasn't calculated might trap it. If it is counted, then by HSE06's own states, at +2, +1, 0, −1 and −2, the uncounted state at a charge of 0 misses being stable by 0.24 eV.", "HSE06 often makes so wide a gap too narrow, by a few tenths of an eV or, in the widest, by over 2 eV, so levels may lie further from one edge or both than is given, and one just inside the true gap may be missed.", "The search can miss holes that are trapped on separate anions, and the hybrid was given a further start for them only where its notes say so, on one choice of atoms. So a state with several holes may lie lower than any here, by some tenths of an eV or more, which would move or add levels on the valence band's side."], "on DD-RSH-CAM": ["Our DFT code then relaxed the perfect cell and eight of the defect's structures in DD-RSH-CAM, on the same lattice. The perfect cell's atoms moved by up to 0.01 Å, which gained 0.05 eV, and the defect's structures were given the same moves beforehand. The valence-band top and the gap of 9.24 eV are DD-RSH-CAM's by our DFT code for the crystal's own cell, whose atoms were relaxed likewise, but on a k-mesh and with its symmetry kept. That narrowed the gap by 0.02 eV. DD-RSH-CAM's share of exact exchange falls from 100% at short range to 34% at long range, which is the inverse of the crystal's electronic permittivity, and is half way between at 0.3 Å.", "At each structure's end our DFT code searched for a lower electronic state, with the net spin free. The atoms were held in that search, so it can miss a state that is lower only once they have moved. For the states that count it found none more than 0.03 eV lower.", "At a charge of +2 the defect was also relaxed from the structure and spin that it has in HSE06, which gave no clearly lower state that it holds tightly. At a charge of +1 the defect was also relaxed from the structure and spin that it has in HSE06, which gave no clearly lower state that it holds tightly.", "With r²SCAN, VASP also relaxed the states that are stable or nearly so in a larger supercell, of 182 atoms whose images lie 12.8 Å apart, and corrected them likewise. That changed their energies by −0.15 eV at −1 and −0.27 eV at −2. DD-RSH-CAM wasn't run in that cell, and its energies at those charges are given the same changes. A still larger cell might move a level by up to as much again, either way. Any other charge takes the change of the nearest one that was repeated without a trapped carrier. Where its own hole is spread and not trapped, that state takes the change of the one without it.", "As the Fermi level rises through the gap, the defect's charge goes from +2 to +1, then 0, then −1, then −2. (+2/+1) lies 1.69 eV above the valence-band top and 7.55 eV below the conduction-band bottom. (+1/0) lies 2.35 eV above the valence-band top and 6.88 eV below the conduction-band bottom. (0/−1) lies 3.23 eV above the valence-band top and 6.00 eV below the conduction-band bottom. (−1/−2) lies 3.47 eV above the valence-band top and 5.76 eV below the conduction-band bottom.", "Counting from the valence-band top, the study from r²SCAN's energies, in HSE06's gap of 7.2 eV, has (0/−1) not settled; (−1/−2) at 2.78 eV. That puts (−1/−2) 4.40 eV below HSE06's conduction-band bottom. That study's energy at a charge of −1 isn't plain r²SCAN's, whose self-interaction tends to spread a carrier. The trapped hole's energy is taken from its orbital, as calculated in the same structure without that carrier.", "At a charge of −2, it has 6 O at 2.34 to 2.37 Å, where Al had 6 O at 1.91 Å. At a charge of −1, with one unpaired electron and 83% of the atoms' spin on one O, it has 6 O at 2.27 to 2.36 Å, where Al had 6 O at 1.91 Å. At a charge of 0, with two unpaired electrons and 84% of the atoms' spin on two O, it has 6 O at 2.26 to 2.35 Å, where Al had 6 O at 1.91 Å. At a charge of +1, with three unpaired electrons and 83% of the atoms' spin on three O, it has 6 O at 2.25 to 2.34 Å, where Al had 6 O at 1.91 Å. At a charge of +2, with four unpaired electrons and 84% of the atoms' spin on four O, it has 6 O at 2.26 to 2.33 Å, where Al had 6 O at 1.91 Å.", "The defect's own relaxation in DD-RSH-CAM gained 1.61 eV at +2, 1.67 eV at +1, 1.39 eV at 0, 0.78 eV at −1 and 0.02 eV at −2. With self-interaction taken out, the study in r²SCAN traps a hole 2.78 eV from the valence-band top, at a charge of −1. Methods can differ by half an eV or more on such a carrier, even on one structure.", "At a charge of −1 the defect can capture an electron from the conduction-band bottom, which frees 5.76 eV. The atoms then move, by 1.8 amu^½ Å in mass-weighted distance, and give 1.55 eV to phonons, so the emission peaks at 4.21 eV. That relaxation includes its change of +0.05 eV from the first supercell to the larger one in r²SCAN, since that cell changed the two charges' energies unequally. Of the first supercell's 1.50 eV, 0.41 eV is the correction for the cell's size, mostly for the ions' polarisation beyond it. The motion and its forces are only those within the cell. By the forces that set off that motion, the phonons' mean energy is 71 meV, and so the Huang–Rhys factor is 22. That makes the band 0.78 eV wide at half its height in the cold, and 0.83 eV at 300 K. The two states' parabolas cross 2.9 eV up, which is the classical barrier to capture without light. Any error in DD-RSH-CAM's gap passes into these energies. Stiff modes rule the phonons' mean energy, so the Huang–Rhys factor is a lower bound. This hybrid's light, as it's calculated here, wasn't checked against measurement.", "In our tests on oxides of Zn, Cd or main-group metals, DD-RSH-CAM's gap was usually wider than the measured one, in nine of them by 0.7 eV on average. So this gap may be too wide, and levels may lie nearer one edge or both than is given.", "The search can miss holes that are trapped on separate anions, and the hybrid was given a further start for them only where its notes say so, on one choice of atoms. So a state with several holes may lie lower than any here, by some tenths of an eV or more, which would move or add levels on the valence band's side."]}, "run_times": ["HSE06 single point, with a search for lower states, in our DFT code, 2 runs (84 atoms): 87 to 163 s each on 8 vCPUs (AMD EPYC).", "HSE06 relaxation, with a search for lower states, in our DFT code, 10 runs (84 atoms): 75 to 2,409 s each on 8 vCPUs (AMD EPYC, Intel Xeon).", "HSE06 band edges of the host in our DFT code (14 atoms): 12 s on 16 vCPUs (AMD EPYC).", "HSE06 relaxation of the host's own cell in our DFT code (14 atoms): 20 s on 8 vCPUs (AMD EPYC).", "HSE06 band edges of the host in our DFT code (14 atoms): 80 s on 8 vCPUs (Intel Xeon).", "DD-RSH-CAM single point, with a search for lower states, in our DFT code, 2 runs (84 atoms): 180 to 335 s each on 8 vCPUs (AMD EPYC, Intel Xeon).", "DD-RSH-CAM relaxation, with a search for lower states, in our DFT code, 9 runs (84 atoms): 305 to 8,219 s each on 8 vCPUs (AMD EPYC, Intel Xeon).", "DD-RSH-CAM band edges of the host in our DFT code (14 atoms): 18 s on 16 vCPUs (AMD EPYC).", "DD-RSH-CAM relaxation of the host's own cell in our DFT code (14 atoms): 108 s on 8 vCPUs (Intel Xeon).", "DD-RSH-CAM band edges of the host in our DFT code (14 atoms): 52 s on 8 vCPUs (AMD EPYC).", "HSE06 single point of a reference in our DFT code, 2 runs (1 atoms): 11 to 16 s each on 8 vCPUs (AMD EPYC).", "r²SCAN single point, with a search for lower states, in our DFT code, 3 runs (84 atoms): 34 to 64 s each on 8 vCPUs (AMD EPYC, Intel Xeon).", "r²SCAN single point of a reference in our DFT code, 2 runs (1 atoms): 3 to 4 s each on 8 vCPUs (AMD EPYC)."]}